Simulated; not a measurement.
{"formula": "TaNbCTe2", "space_group": "P3m1", "property": "plasma frequency and Fermi velocity", "method": {"name": "r²SCAN+rVV10", "program": "The DFT code and BoltzTraP2 26.3.1", "known_error": "In our tests on 28 metals, its plasma frequencies missed the measured ones by 13% in the median and were mostly too high, most of all in the magnets Fe and FeSn, at 1.7 and 2.6 times the measured."}, "notes": ["BoltzTraP2 interpolated the bands from 4716 irreducible k-points. The sums over the Fermi surface are at 300 K, without spin–orbit coupling. The plasma frequency is Drude's, unscreened. All electrons are taken to have one mean free path λ, which isn't calculated. Correlations that make electrons heavier are left out."], "values": {"plasma_frequency_eV": 2.38, "rms_fermi_velocity_1e5_m_per_s": 4.95, "resistivity_times_mean_free_path_1e-16_ohm_m2": 45.3, "lowest_plasma_frequency_eV": 0.97, "highest_plasma_frequency_eV": 2.84, "resistivity_times_mean_free_path_along_best_axis_1e-16_ohm_m2": 32.6, "resistivity_times_mean_free_path_along_worst_axis_1e-16_ohm_m2": 200}, "structure": {"cell": {"a": 3.419, "c": 9.775}, "sites": [["Ta", "1a", 0, 0, 0], ["Nb", "1b", "1/3", "2/3", 0.2261], ["C", "1c", "2/3", "1/3", 0.1091], ["Te", "1a", 0, 0, 0.4326], ["Te", "1b", "1/3", "2/3", 0.7943]], "relaxed_in": "r²SCAN+rVV10", "starting_structure": "a calculated one from the Open Quantum Materials Database"}, "ground_state": {"method": "r²SCAN+rVV10", "program": "dft", "energy_above_hull_meV_per_atom": 25, "magnetic_order": "none"}, "notes_on_the_results": {"notes": ["The plasma frequency is 2.84 eV in the ab plane and 0.97 along c, with a root mean square of 2.38. On their own k-mesh, these sums have 0.18 states per eV and atom at the Fermi level.", "The resistivity times λ is 32.6 × 10⁻¹⁶ Ω m² in the ab plane and 200 along c, with a harmonic mean of 45.3."]}, "run_times": {"this_property": ["r²SCAN+rVV10 single point with band energies (5 atoms, 576 k-points, bands at 99 k-points): 12 s on 4 vCPUs (AMD EPYC).", "r²SCAN+rVV10 single point with band energies, 9 runs (5 atoms, 576 k-points): from 8 s (bands at 243 k-points) to 26 s (bands at 2,358 k-points) on 16 vCPUs (AMD EPYC), summing to 2.2 min.", "BoltzTraP2, band interpolation and Boltzmann transport, 4 runs (5 atoms, 5 bands): from 5 s (99 irreducible k-points) to 18 s (1,593 irreducible k-points) on 4 vCPUs (AMD EPYC), summing to 33 s.", "BoltzTraP2, band interpolation and Boltzmann transport (5 atoms, 4 bands, 4,716 irreducible k-points): 85 s on 32 vCPUs (AMD EPYC).", "Together these used 83 vCPU-minutes."]}}